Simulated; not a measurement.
{"material": "amorphous Ge₄₀S₂₁Te₂₁Se₁₈", "family": "selector and phase-change alloys", "design": {"base": "Ge", "second": "Te", "second_percent": 21, "third": "S", "third_percent": 21, "fourth": "Se", "fourth_percent": 18}, "nominal_atomic_percent": {"Ge": 40.0, "S": 21.0, "Se": 18.0, "Te": 21.0}, "method": "One cell of this glass, which learned potentials quenched from the melt and DFT then relaxed. One cell's values scatter about the glass's. The melts were cooled under a load, which was chosen to bring six trial glasses near their measured densities. So fast a quench leaves more disorder than a real glass has, and the composition may really crystallise or unmix. VASP then calculated the cells in r²SCAN+rVV10 at one k-point, without spin. A cell counts as relaxed if no force is over 0.15 eV/Å. A learned potential proposes how the ions follow a strain or a field, and directions in which it slides are pinned. That can leave one cell's modulus a fifth too high. The moduli are Voigt's averages, an upper bound. Neighbours are counted within 0.4 Å of the sum of their covalent radii but not across four-membered rings, and their means are over the atoms. The mean bond length averages each kind of bond's median. The formation energy is from the elements' crystals and molecules, whose runs had their own cutoff and k-meshes, with no correction. The electrons' responses are plain r²SCAN's. The spectrum is of independent electrons on a finer mesh, with the empty bands raised by HSE06's shift. Tauc's line is fitted where α is 100,000 to 400,000 per cm. The index is at 1550 nm, from that spectrum alone. The index leaves out the defects' absorption, below the Tauc gap or under 0.25 eV in r²SCAN. A nearly gapless cell's index can be a fifth from the others'.", "check_against_measurements": {"summary": "Against measurements on chalcogenide films and glasses, this method's mean error, and its root-mean-square error in a change, were: density 3% low and 4% (32 cases, and 1 with no value); Young's modulus 14% low and 20% (32 cases); index 7% high and 11% (18 cases); dielectric constant κ 4% high and 24% (8 cases, and 2 with no value); Tauc gap 22% low and 29% (27 cases). Over amorphous materials of all sorts, they were 1% high and 2% for 50 bond lengths, and 1% high and 13% for 53 coordination numbers. Between like materials the Tauc gap did no better than predicting no change. There were too few cases to judge dielectric constant κ. No formation energy or thermal conductivity was compared.", "properties": {"density": {"bar": "met", "least_change_taken_as_resolved": "10%"}, "Young's modulus": {"bar": "missed, with an error in a change of 20%, against a bar of 13% and 44% for predicting no change", "least_change_taken_as_resolved": "22%"}, "refractive index": {"bar": "missed, with an error in a change of 11%, against a bar of 3.5% and 22% for predicting no change", "least_change_taken_as_resolved": "13%"}, "mean bond length": {"bar": "missed, with an error in a change of 2.7% among films, against a bar of 2% and 22% for predicting no change", "least_change_taken_as_resolved": "4%"}, "mean coordination number": {"bar": "missed, with an error in a change of 13% (15% among films), against a bar of 10% and 69% for predicting no change", "least_change_taken_as_resolved": "17%"}}, "failed": {"Tauc gap, between like materials": "an error in a change of 29%, against a bar of 9% and 24% for predicting no change"}}, "atoms_in_the_cell": {"Ge": 40, "S": 21, "Se": 18, "Te": 21}, "density_g_per_cm3": 4.42, "youngs_modulus_gpa": 22.523, "mean_coordination": 2.86, "mean_bond_length_angstrom": 2.465, "formation_energy_ev_per_atom": -0.115, "static_dielectric_constant": 16.189, "refractive_index": 3.339, "tauc_gap_ev": 0.918, "bulk_modulus_gpa": 18.394, "shear_modulus_gpa": 8.69, "electronic_dielectric_constant": 9.554, "hse06_gap_between_levels_at_gamma_ev": 0.84, "failures": [], "structure_from_the_learned_potential": {"cubic_cell_side_angstrom": 14.171, "positions_angstrom": {"Ge": [[8.548, 5.419, 6.839], [3.034, 11.228, 12.804], [2.539, 10.189, 2.464], [6.79, 13.088, 8.58], [4.901, 3.266, 3.536], [5.75, 2.691, 13.542], [7.553, 3.663, 10.398], [4.146, 11.921, 5.659], [5.466, 13.646, 11.91], [12.289, 9.45, 10.874], [0.313, 12.605, 12.687], [7.39, 7.972, 1.505], [5.504, 4.997, 0.267], [11.275, 0.549, 3.078], [11.07, 6.291, 0.513], [4.706, 7.911, 13.69], [0.125, 12.504, 4.019], [0.495, 6.318, 5.698], [5.917, 7.127, 9.294], [10.934, 3.604, 9.479], [7.826, 1.735, 2.897], [12.383, 11.803, 11.698], [8.086, 9.923, 8.928], [7.217, 0.0, 4.645], [11.048, 13.06, 4.858], [1.597, 9.686, 5.911], [8.543, 4.359, 3.07], [2.167, 3.924, 3.402], [8.47, 11.52, 12.043], [8.265, 10.867, 5.33], [14.063, 6.22, 12.373], [5.426, 2.64, 7.933], [4.645, 6.723, 6.449], [12.93, 1.305, 10.981], [10.665, 8.655, 13.939], [10.896, 11.63, 1.334], [0.101, 3.195, 10.106], [0.142, 5.889, 1.687], [0.709, 2.781, 6.381], [12.475, 3.505, 6.012]], "S": [[6.109, 5.019, 2.478], [10.847, 2.145, 11.154], [9.291, 5.058, 10.008], [10.586, 12.492, 12.774], [6.942, 7.218, 7.282], [3.888, 7.528, 8.52], [5.379, 9.159, 1.208], [1.368, 11.396, 0.154], [0.642, 7.287, 0.025], [8.864, 11.859, 9.679], [12.268, 6.356, 2.41], [12.857, 4.727, 9.276], [1.928, 12.246, 11.153], [3.557, 6.058, 0.167], [7.446, 1.97, 8.98], [10.421, 8.547, 11.671], [12.51, 5.778, 5.883], [4.939, 12.722, 9.988], [0.707, 8.025, 7.096], [0.852, 3.819, 1.445], [4.827, 12.261, 13.583]], "Se": [[1.326, 1.783, 4.362], [12.516, 9.887, 0.479], [10.618, 2.701, 7.287], [4.295, 1.622, 12.022], [3.374, 8.991, 12.062], [1.472, 6.762, 3.508], [14.151, 7.956, 10.735], [1.978, 4.784, 6.671], [5.522, 4.882, 10.057], [7.933, 2.984, 12.638], [12.104, 5.041, 12.929], [6.962, 8.737, 10.708], [7.739, 13.896, 12.318], [13.161, 13.241, 5.987], [9.3, 4.766, 0.758], [10.758, 10.936, 3.931], [1.45, 4.531, 11.58], [8.825, 9.86, 0.657]], "Te": [[11.638, 3.079, 3.561], [6.922, 6.627, 13.007], [1.968, 11.669, 7.422], [6.617, 3.836, 5.786], [9.371, 6.731, 4.509], [9.93, 8.529, 7.71], [9.451, 0.439, 1.286], [5.569, 1.217, 1.544], [0.029, 0.983, 13.19], [12.063, 10.084, 8.346], [2.7, 12.781, 3.422], [6.189, 10.697, 7.346], [0.032, 9.896, 3.768], [6.621, 11.946, 3.43], [12.706, 13.299, 9.561], [7.285, 8.497, 4.232], [3.879, 9.103, 4.797], [9.096, 13.7, 6.459], [13.288, 13.587, 1.878], [5.128, 0.452, 6.17], [1.603, 1.671, 8.523]]}}, "structure_relaxed_by_dft": {"cubic_cell_side_angstrom": 14.235, "positions_angstrom": {"Ge": [[8.347, 5.367, 6.816], [3.066, 11.33, 12.874], [2.558, 10.251, 2.433], [6.869, 13.13, 8.736], [4.791, 3.402, 3.371], [5.734, 2.707, 13.593], [7.521, 3.754, 10.392], [4.261, 12.003, 5.517], [5.522, 13.696, 12.013], [12.34, 9.458, 10.969], [0.313, 12.664, 12.729], [7.39, 7.815, 1.541], [5.355, 5.002, 0.208], [11.275, 0.524, 3.031], [11.205, 6.254, 0.513], [4.719, 7.962, 13.773], [0.126, 12.589, 3.986], [0.557, 6.432, 5.727], [5.88, 7.162, 9.292], [10.916, 3.64, 9.463], [7.904, 1.792, 2.911], [12.444, 11.812, 11.79], [8.084, 9.939, 8.985], [7.299, 14.23, 4.652], [11.103, 13.148, 4.861], [1.7, 9.821, 5.906], [9.159, 4.256, 3.306], [2.167, 3.967, 3.629], [8.547, 11.578, 12.202], [8.351, 10.816, 5.402], [14.117, 6.194, 12.444], [5.4, 2.692, 7.841], [4.494, 6.827, 6.493], [12.921, 1.284, 10.982], [10.799, 8.604, 14.033], [10.87, 11.584, 1.365], [0.036, 3.202, 10.195], [0.236, 5.932, 1.748], [0.73, 2.796, 6.509], [12.576, 3.577, 6.093]], "S": [[6.007, 5.064, 2.364], [10.807, 2.112, 11.078], [9.3, 5.132, 10.021], [10.669, 12.581, 12.868], [6.833, 7.194, 7.236], [3.848, 7.673, 8.575], [5.385, 9.113, 1.306], [1.357, 11.459, 0.125], [0.567, 7.325, 0.016], [8.897, 11.837, 9.802], [12.374, 6.294, 2.427], [12.883, 4.704, 9.248], [1.96, 12.339, 11.209], [3.447, 6.131, 0.037], [7.434, 2.094, 8.927], [10.462, 8.569, 11.769], [12.63, 5.855, 5.879], [5.015, 12.675, 10.129], [0.79, 8.169, 7.105], [0.998, 3.867, 1.559], [4.829, 12.382, 13.725]], "Se": [[1.39, 1.76, 4.524], [12.601, 9.932, 0.477], [10.575, 2.879, 7.201], [4.334, 1.589, 12.06], [3.409, 9.097, 12.153], [1.503, 6.956, 3.553], [14.144, 7.903, 10.774], [1.927, 4.853, 6.812], [5.453, 4.946, 10.076], [7.914, 3.123, 12.666], [12.186, 4.96, 13.004], [6.974, 8.693, 10.73], [7.805, 13.989, 12.371], [13.243, 13.367, 5.961], [9.312, 4.927, 0.923], [10.902, 10.972, 3.996], [1.446, 4.547, 11.606], [8.933, 9.698, 0.75]], "Te": [[11.83, 3.062, 3.564], [6.867, 6.571, 13.032], [2.154, 11.826, 7.372], [6.561, 3.686, 5.497], [9.566, 6.787, 4.757], [9.961, 8.584, 7.723], [9.455, 0.435, 1.223], [5.596, 1.262, 1.585], [0.015, 1.001, 13.184], [12.081, 10.126, 8.434], [2.676, 12.879, 3.334], [6.204, 10.799, 7.407], [0.061, 9.977, 3.783], [6.793, 11.963, 3.437], [12.671, 13.3, 9.603], [7.355, 8.416, 4.267], [3.95, 9.157, 4.727], [9.169, 13.748, 6.498], [13.288, 13.603, 1.837], [5.151, 0.386, 6.186], [1.596, 1.685, 8.667]]}}, "run_times": ["melt and quench on a learned NEP in LAMMPS, and an anneal on PET-MAD-S 1.6, 6 runs (100 atoms): 1,198 to 1,264 s each on 4 vCPUs (AMD EPYC).", "r²SCAN+rVV10 relaxation in VASP, 6 runs (100 atoms): 361 to 944 s each on 16 vCPUs (AMD EPYC, Intel Xeon).", "r²SCAN response to a field in VASP, 4 runs (100 atoms): 1,571 to 3,294 s each on 16 vCPUs (AMD EPYC, Intel Xeon).", "r²SCAN+rVV10 force constants in VASP, 4 runs (100 atoms): 514 to 706 s each on 16 vCPUs (AMD EPYC, Intel Xeon).", "r²SCAN+rVV10 elastic constants in VASP, 6 runs (100 atoms): 737 to 891 s each on 16 vCPUs (AMD EPYC, Intel Xeon).", "HSE06 levels in VASP, 4 runs (100 atoms): 145 to 241 s each on 16 vCPUs (AMD EPYC, Intel Xeon).", "r²SCAN optical spectrum in VASP, 4 runs (100 atoms): 427 to 840 s each on 16 vCPUs (AMD EPYC, Intel Xeon)."]}